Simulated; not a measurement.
{"formula": "Zn3V4(PO4)6", "space_group": "P-1", "property": "surface energy and band edges", "of": {"face": "(0 1 -1)", "terminations": ["O, with Zn at 0.55 Å, O at 1.09 Å, 2 O at 1.35 Å, P at 1.47 Å, VO2 at 1.85 Å, PO at 2.16 Å, 2 O at 2.29 Å, V at 2.90 Å, PO2 at 3.10 Å, ZnO at 3.78 Å and O at 3.89 Å beneath it as cut", "2 O, with P at 0.12 Å, VO2 at 0.50 Å, PO at 0.81 Å, 2 O at 0.94 Å, V at 1.55 Å, PO2 at 1.75 Å, ZnO at 2.43 Å and O at 2.54 Å beneath it as cut"]}, "method": {"name": "r²SCAN+U (U = 1 eV on V) on a slab", "program": "dft", "known_error": "Magnets with a gap are untested, and on ten faces of other crystals ionisation energies were on average 0.8 eV too low in r²SCAN and 0.4 eV off in HSE06, and up to 1.7 and 1.1 too low. No slab in those tests had a U."}, "notes": ["The slab was started in the crystal's magnetic order, and no other was tried at the face.", "The band edges are the crystal's own, and leave out the face's states in the gap, which either side may hold.", "The moments are sizes, for each element's outermost atoms, however deep those lie. Each is within a sphere whose radius is about 0.4 of its atom's shortest bond, so a change in that bond at the face changes the value by that alone.", "The cut breaks 5.0 V–O (1.90 to 2.07 Å), 5.0 Zn–O (1.97 to 2.26 Å) and 1.7 P–O (1.52 Å) bonds per nm², for the two new faces together.", "The slab's two sides differ, so its energy and stress are their means, and any pair of numbers is in the order of the terminations.", "The slab is bare and stoichiometric. A learned potential (PET-OMat) chose its cut and starting positions, from which r²SCAN+U relaxed it, with its middle held. A reconstruction may have been missed.", "The remaining notes are on the crystal's structure and ground state.", "In our tests on oxides, the gap in r²SCAN with a U missed measured ones by 0.5 eV on average, and was about as often too wide as too narrow.", "r²SCAN+U can choose the wrong magnetic order, or give one to a crystal that really has none."], "caution": "Some of these results are doubtful; see the notes after them.", "structure": {"cell": {"a": 6.366, "b": 7.861, "c": 9.366, "alpha": 105.64, "beta": 108.58, "gamma": 101.09}, "sites": [["Zn", "1a", 0, 0, 0], ["Zn", "2i", 0.2831, 0.8129, 0.293], ["V", "2i", 0.0444, 0.7148, 0.5223], ["V", "2i", 0.3894, 0.4618, 0.1143], ["P", "2i", 0.0867, 0.5917, 0.8337], ["P", "2i", 0.2277, 0.1437, 0.7683], ["P", "2i", 0.3964, 0.2305, 0.3676], ["O", "2i", 0.0164, 0.1795, 0.6571], ["O", "2i", 0.0628, 0.5416, 0.6548], ["O", "2i", 0.1035, 0.7885, 0.9129], ["O", "2i", 0.1238, 0.5407, 0.1626], ["O", "2i", 0.2151, 0.9428, 0.708], ["O", "2i", 0.2286, 0.201, 0.9409], ["O", "2i", 0.2454, 0.2789, 0.4602], ["O", "2i", 0.2754, 0.0343, 0.2374], ["O", "2i", 0.3075, 0.5427, 0.9197], ["O", "2i", 0.3688, 0.762, 0.5059], ["O", "2i", 0.449, 0.3642, 0.2833], ["O", "2i", 0.4558, 0.2645, 0.7705]], "relaxed_in": "r²SCAN+U (U = 1 eV on V)", "starting_structure": "a measured one from the Crystallography Open Database", "slab": {"atoms": 148, "thickness_A": 27.0, "surface_cell": {"a": 6.37, "b": 9.65, "gamma": 78.8}}}, "values": {"mean_surface_energy_J_per_m2": 1.16, "ionisation_energy_eV": [7.24, 6.8], "electron_affinity_eV": [5.54, 5.1], "filled_surface_states_above_valence_top_eV": 0.19, "empty_surface_states_below_conduction_bottom_eV": 0.41, "mean_tensile_surface_stress_averaged_over_directions_N_per_m": 0.1, "outer_atoms_move_out_from_slab_middle_A": [{"O": -0.07}, {"O": {"least": -0.03, "greatest": 0.17}}], "moment_within_spheres_of_topmost_atoms_μB": [{"V": 1.52}, {"V": 1.49}], "their_moment_within_spheres_in_the_crystal_μB": [{"V": 1.51}, {"V": 1.51}]}, "ground_state": {"method": "r²SCAN+U", "program": "dft", "energy_above_hull_meV_per_atom": 0, "magnetic_order": "antiferromagnetic"}, "notes_on_the_results": {"notes": ["Those differ slightly, which adds to the error of any difference between the runs, and can by itself fail a check.", "A calculation of the band edges in HSE06 failed.", "In the slab's middle, the orbitals that have a U started from the crystal's own filling. Near its faces they went on from a thinner slab's, which had started from that too. The free atoms were slightly shaken. Some or all of the outer V ions ended in another filling than the crystal's. The outer ions' other fillings weren't searched, and one may lie lower.", "Another cut of this face, which the learned potential puts about as low or lower, wasn't calculated to the end or failed a check."]}, "run_times": {"this_property": ["The learned potential PET-OMat, first guess at the structure, which DFT may not use (74 atoms): 22 s on 4 vCPUs (AMD EPYC).", "The learned potential PET-OMat, screening and relaxations of candidate slabs, 5 runs: from 8 s (at most 96 atoms) to 18 min (at most 200 atoms, 7 faces) on 16 vCPUs (AMD EPYC), summing to 30 min.", "r²SCAN+U relaxation in a fixed cell, 8 runs (spin-polarised): from 1.8 min (74 atoms, 6 k-points, cell with vacuum, 7 steps) to 18 min (222 atoms, 6 k-points, cell with vacuum, 8 steps) on 16 vCPUs (AMD EPYC), summing to 60 min.", "r²SCAN+U single point, 15 runs (spin-polarised): from 27 s (74 atoms, 24 k-points) to 18 min (148 atoms, 12 k-points, cell with vacuum) on 16 vCPUs (AMD EPYC), summing to 75 min.", "r²SCAN+U single point (148 atoms, 54 k-points, spin-polarised, cell with vacuum): 62 min on 32 vCPUs (Intel Xeon).", "r²SCAN+U single point with band energies, 4 runs (spin-polarised): from 26 s (74 atoms, 12 k-points, bands at 1 k-point) to 22 min (222 atoms, 8 k-points, bands at 17 k-points, cell with vacuum) on 16 vCPUs (AMD EPYC), summing to 52 min.", "HSE06 single point with band energies (74 atoms, 6 k-points, bands at 3 k-points, spin-polarised): 1.9 min on 32 vCPUs (AMD EPYC).", "HSE06 single point, with its SCF unconverged (148 atoms, 2 k-points, spin-polarised, cell with vacuum): 27 min on 32 vCPUs (Intel Xeon).", "HSE06 single point, 2 runs (148 atoms, 2 k-points, spin-polarised, cell with vacuum): 2.8 to 6.5 h each on 32 vCPUs.", "r²SCAN+U relaxation in a fixed cell (148 atoms, 3 k-points, spin-polarised, cell with vacuum, 10 steps): 2.9 h on 16 vCPUs (AMD EPYC).", "HSE06 single point, unfinished (74 atoms, 4 k-points, spin-polarised, cell with vacuum): 20 h on 16 vCPUs (AMD EPYC).", "Together these used 770 vCPU-hours.", "These runs were for 4 cuts of its faces together."]}}